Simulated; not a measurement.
{"formula": "BaCo3V2O8(OH)2", "space_group": "R-3m", "property": "refractive index and optical absorption", "method": {"name": "r²SCAN+U by independent particles, moved to HSE06's gap, without excitons, local fields, phonons or spin–orbit coupling", "program": "dft", "known_error": "We have no test on magnets, and in our tests on 54 other crystals with direct gaps over 1.2 eV, it missed the refractive index measured below the gap by 3% on average."}, "notes": ["In a magnet one shift for all transitions is crude, and those within an ion's own shell, which colour many such crystals, are missing. Its magnetic order, with its orbitals, has less symmetry than the given structure, and so adds to any difference between polarisations. Domains, or warmth, would average that part out.", "The onsets share the error of HSE06's gap. In our tests on 44 magnetic insulators of 3d metals, HSE06 missed the measured gap, mostly an edge of absorption, by 0.7 eV on average, and was usually too wide.", "The remaining notes are on the crystal's structure and ground state.", "In our tests on oxides, the gap in r²SCAN with a U missed measured ones by 0.5 eV on average, and was about as often too wide as too narrow.", "r²SCAN+U can choose the wrong magnetic order, or give one to a crystal that really has none."], "caution": "Some of these results are doubtful; see the notes after them.", "structure": {"cell": {"a": 5.911, "c": 21.1}, "sites": [["Ba", "3a", 0, 0, 0], ["Co", "9d", 0.5, 0, 0.5], ["V", "6c", 0, 0, 0.4134], ["O", "6c", 0, 0, 0.2126], ["O", "6c", 0, 0, 0.3345], ["O", "18h", 0.162, 0.838, 0.5612], ["H", "6c", 0, 0, 0.2596]], "relaxed_in": "r²SCAN+U (U = 2.3 eV on Co and 1 eV on V)", "starting_structure": "a measured one from the Crystallography Open Database"}, "values": {"refractive_index_at_long_wavelengths": 2.02, "electronic_permittivity": 4.09, "refractive_index_at_589_nm": 2.09, "refractive_index_at_589_nm_by_polarisation": {"across c": 2.07, "along c": 2.11}, "birefringence_at_long_wavelengths": 0.045, "birefringence_at_589_nm": 0.04, "abbe_number": 21, "onset_of_direct_absorption_at_1_per_μm_eV": 3.9, "onset_above_band_gap_eV": 0.09, "onset_of_direct_absorption_at_10_per_μm_eV": 4.06, "direct_absorption_at_589_nm_per_μm": 0, "efficiency_of_an_ideal_solar_cell_0.5_μm_thick_by_direct_absorption_percent": 0.1}, "ground_state": {"method": "r²SCAN+U", "program": "dft", "energy_above_hull_meV_per_atom": 0, "magnetic_order": "antiferromagnetic"}, "notes_on_the_results": {"notes": ["Every transition is moved up by 0.99 eV, which makes the least direct gap 3.83 eV, as in HSE06. That is also its band gap, to within 0.02 eV.", "The transition across r²SCAN+U's least direct gap is forbidden or nearly so: its Kane energy 2|p|²/m is under 0.01 eV. The first transition at that point whose mean Kane energy is 1 eV or more lies 2.13 eV higher.", "The polarisations' onsets lie close together: their spread, from where one reaches 1 per μm to where all do, is 0.03 eV.", "Up to 11 eV, the mean ε₂, smoothed, has peaks of 2.2 at 4.4 eV, 3.7 at 5.7 eV, 4.2 at 7.1 eV and 5.5 at 8.5 eV.", "The order of its spins splits polarisations that the given structure makes alike, so the spread of the onsets is unsure, and the birefringence may owe something to that order."]}, "run_times": {"this_property": ["HSE06 single point with band energies (36 atoms, 18 k-points, bands at 7 k-points, spin-polarised): 4.9 min on 16 vCPUs (AMD EPYC).", "r²SCAN+U single point with independent-particle optics, 2 runs (36 atoms, 100 k-points, spin-polarised): 13 min (1 k-point for the optics, 114 empty bands) and 56 min (157 empty bands) on 16 vCPUs (AMD EPYC).", "Together these used 20 vCPU-hours."]}}